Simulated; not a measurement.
{"formula": "SrFeOSe", "space_group": "Cmc2_1", "property": "orbital make-up of the electronic states", "method": {"name": "r²SCAN, with Löwdin's projections of the states", "program": "our DFT code", "known_error": "In our tests on 61 crystals, our DFT code and VASP agreed within 0.05 eV on a centre and 1 point on a share nine times in ten, but another choice of orbitals often changes a share by 10 to 60% of itself, and typically moves a centre by 0.1 eV, or by 0.3 for an early metal's d and 0.7 for a metal's p."}, "notes": ["Our DFT code projects the states on free atoms' orbitals, made orthogonal by Löwdin's method, and our own script averages over energy, so counts and shares are approximate.", "A shell's centre is the mean energy of the middle 80% of its filled states, over all its element's atoms, and its marks are the means around their 10% and 90% points. Its count includes its share of the bonds, so a formally empty shell has one too.", "What a shell has below the lowest energy that is counted, as in the 2s bands of N, O and F, is left out, so its count can be short.", "Energies are from the valence-band top, and states are counted down to −12 eV. A shell may have gaps between its marks, so its centre is a mean and needn't be a level. Weight in a distant band can pull a mark far out, and the centre too.", "The shares of the highest filled and the lowest empty state are means over any states that are degenerate with them. Those within 0.3 eV can differ, since a flatter band nearby can outweigh that state.", "The rest of the states lies in shells that aren't named, such as most elements' outer s, or in no orbital, as between the atoms. At the lowest empty state it is so large that the named shells are a poor description. Most metals' empty p shells aren't projected on, so their neighbours' counts and shares take in part of that weight.", "The empty d shell of Sr is projected on for the shares, and not for the counts.", "The d shell of Sr is wide enough to take in part of the neighbours' states, so its weight in the filled states can be too high.", "These states are calculated without spin–orbit coupling, which would split Se 4p.", "The remaining notes are on the crystal's structure and ground state.", "r²SCAN can choose the wrong magnetic order, or give one to a crystal that really has none.", "r²SCAN puts the magnetic metals Cr, Fe and Co too low in energy beside many of their compounds, so this crystal's energy above the hull may be too high."], "caution": "The crystal's structure or ground state is in some doubt; see the notes after the results.", "values": {"filled_shells": {"Fe 3d": {"electrons_per_atom": 6.3, "centre_eV": -2.93, "lower_mark_eV": -5.6, "upper_mark_eV": -0.3}, "O 2p": {"electrons_per_atom": 5.2, "centre_eV": -4.7, "lower_mark_eV": -6.3, "upper_mark_eV": -2.2}, "Se 4p": {"electrons_per_atom": 5.2, "centre_eV": -3.07, "lower_mark_eV": -4.5, "upper_mark_eV": -1.5}}, "shares_within_0.3_eV_of_the_valence_band_top_percent": {"Fe 3d": 87, "Se 4p": 5, "Sr 4d": 3, "O 2p": 2, "the rest": 4}, "shares_within_0.3_eV_of_the_conduction_band_bottom_percent": {"Fe 3d": 67, "Sr 4d": 14, "O 2p": 6, "Se 4p": 3, "the rest": 9}, "shares_of_the_highest_filled_state_percent": {"Fe 3d": 82, "Se 4p": 9, "Sr 4d": 4, "O 2p": 2, "the rest": 4}, "shares_of_the_lowest_empty_state_percent": {"Fe 3d": 27, "Sr 4d": 15, "Se 4p": 7, "O 2p": 5, "the rest": 46}}, "structure": {"cell": {"a": 4.148, "b": 13.103, "c": 6.147}, "sites": [["Sr", "4a", 0, 0.1618, 0], ["Fe", "4a", 0, 0.4524, 0.1195], ["O", "4a", 0, 0.4353, 0.4264], ["Se", "4a", 0, 0.1514, 0.5003]], "relaxed_in": "r²SCAN", "starting_structure": "a calculated one from the Open Quantum Materials Database"}, "ground_state": {"method": "r²SCAN", "program": "our DFT code", "energy_above_hull_meV_per_atom": 77, "magnetic_order": "antiferromagnetic"}, "notes_on_the_results": {"notes": ["The remaining notes are on the crystal's structure and ground state.", "Without a U, the gap in r²SCAN of a compound with moments on an open d shell can be several times too narrow."]}, "run_times": {"this_property": ["Our DFT code, r²SCAN single point with density of states, 2 runs (8 atoms, 196 k-points, 1,764-point k-mesh for the density of states, spin-polarised): 80 to 99 s each on 16 vCPUs (AMD EPYC).", "Of these, the runs added for the analysis of the shells (methods run: r²SCAN) used 26 vCPU-minutes.", "Of these, the runs added for the analysis of the band edges (methods run: r²SCAN) used 21 vCPU-minutes.", "A calculation may also rest on runs that weren't added for it."]}}